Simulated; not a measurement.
{"formula": "Ca2Rh2Cu", "space_group": "Immm", "property": "Bader charges", "method": {"name": "r²SCAN, with Bader's analysis of the density", "program": "our DFT code", "known_error": "In our tests on over 100 crystals, our DFT code's and VASP's mean charges of an element differed by 0.01 e in the median, and by about 0.3 e at most, in perchlorates, where our DFT code's match a calculation with all the electrons."}, "notes": ["A Bader charge is not an oxidation state: in a salt it's usually smaller, and in an alloy it also counts how the atoms share the space.", "Our own script averages the atoms' charges, and gives any maximum of the density on a bond between two like atoms of a non-metal or metalloid to those atoms.", "Electrons between the atoms, as in an electride, count as an atom's unless the density has a maximum there."], "caution": "The crystal's structure or ground state is in some doubt; see the notes after the results.", "structure": {"cell": {"a": 4.325, "b": 5.201, "c": 8.805}, "sites": [["Ca", "4i", 0, 0, 0.3032], ["Rh", "4g", 0, 0.2558, 0], ["Cu", "2b", 0, 0.5, 0.5]], "relaxed_in": "r²SCAN", "starting_structure": "a calculated one from the Alexandria database"}, "values": {"mean_charges_e": {"Ca": 1.33, "Rh": -1.15, "Cu": -0.37}, "mean_basin_volumes_Å3": {"Ca": 14.0, "Rh": 25.9, "Cu": 19.3}}, "ground_state": {"method": "r²SCAN", "program": "our DFT code", "energy_above_hull_meV_per_atom": 32, "magnetic_order": "antiferromagnetic"}, "notes_on_the_results": {"notes": ["The remaining notes are on the crystal's structure and ground state.", "DFT often gives a metal weak moments that the real one lacks, so this one's may not be real.", "The ground state leaves out spin–orbit coupling, which is strong on Rh, and can change or remove the moments, and with them the order and any gap."]}, "run_times": {"this_property": ["Our DFT code, r²SCAN single point with Bader charges (10 atoms, 480 k-points, spin-polarised): 58 s on 16 vCPUs (AMD EPYC)."]}}